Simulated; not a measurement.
{"formula": "As2Se3", "space_group": "Pnma", "property": "band gap", "method": {"name": "HSE06, without phonons or spin–orbit coupling, but for the values that name the coupling", "program": "dft", "known_error": "In our tests on 150 semiconductors to which it gave 1 to 4 eV, HSE06 missed the measured gap by 0.3 eV on average, and was up to about 1 eV too narrow in ionic ones."}, "notes": ["HSE06's band edges were sought on its k-mesh, at points where the ground state's bands lie at or near their edges, and where its own levels pointed to a narrower gap. So a place that symmetry doesn't fix is usually taken from those bands, and is only rough.", "Coordinates of k are in the reciprocal axes of the conventional cell."], "caution": "The crystal's structure or ground state is in some doubt; see the notes after the results.", "values": {"band_gap_eV": 1.28, "gap_type": "indirect", "valence_top_at": "near k = (0, 0.13, 0.03)", "conduction_bottom_at": "zone-boundary point k = (0.5, 0, 0.5)", "least_direct_gap_eV": 1.35, "least_direct_gap_at": "near k = (0.22, 0, 0.33)", "band_gap_with_spin_orbit_eV": 1.26}, "measured": ["Measured on As2Se3 (P21/c): band gap 1.99 eV (single crystal, 10 K, electroabsorption).", "Measured on As2Se3 (amorphous): optical gap 1.8 eV (300 K, optical absorption).", "Measured on As2Se3 (amorphous): optical gap 1.8 eV (approximate).", "Measured on As2Se3 (phase not stated): smallest direct gap 2.2 eV (single crystal, optical absorption and photoconduction)."], "structure": {"cell": {"a": 11.735, "b": 3.711, "c": 11.447}, "sites": [["As", "4c", 0.0521, 0.25, 0.1738], ["As", "4c", 0.3696, 0.25, 0.9599], ["Se", "4c", 0.0564, 0.25, 0.6239], ["Se", "4c", 0.2081, 0.25, 0.313], ["Se", "4c", 0.3675, 0.25, 0.5557]], "relaxed_in": "r²SCAN+rVV10", "starting_structure": "a calculated one from the Open Quantum Materials Database"}, "ground_state": {"method": "r²SCAN+rVV10", "program": "dft", "energy_above_hull_meV_per_atom": 34, "band_gap_eV": 0.9, "magnetic_order": "none"}, "notes_on_the_results": {"notes": ["The gap with spin–orbit coupling is HSE06's, less the 0.02 eV that the coupling takes from the gap in r²SCAN on this structure.", "The remaining notes are on the crystal's structure and ground state.", "The crystal lies 34 meV per atom above another structure of this formula, a measured one (COD 9011471) in space group P2_1/c, whose strongest bonds, judged by their lengths, form layers."]}, "run_times": {"this_property": ["HSE06 single point with band energies (20 atoms, 32 k-points, bands at 4 k-points): 58 s on 32 vCPUs (AMD EPYC).", "r²SCAN single point, 2 runs (20 atoms): 15 s (16 k-points) and 38 s (90 k-points) on 4 vCPUs (AMD EPYC).", "r²SCAN single point with band energies, 3 runs (20 atoms, 48 k-points): from 15 s (bands at 15 k-points) to 61 s (bands at 89 k-points) on 16 vCPUs, summing to 93 s.", "r²SCAN+SOC single point with band energies (20 atoms, 32 k-points, with a search for the band edges over many further k-points): 47 s on 16 vCPUs (AMD EPYC).", "Together these used 72 vCPU-minutes.", "Of these, the runs added for a study of the band edges with spin–orbit coupling (methods run: r²SCAN, r²SCAN+SOC) used 41 vCPU-minutes.", "A calculation may also rest on runs that weren't added for it."]}}